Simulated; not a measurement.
{"formula": "Ti6Sn2O", "space_group": "P-3m1", "property": "electron–phonon coupling and superconductivity", "method": {"name": "An attempt at harmonic phonons and their coupling to the electrons by linear response in r²SCAN, without spin–orbit coupling, and then at the isotropic Eliashberg equations, with an assumed μ* of 0.13, the conventional value (arXiv:cond-mat/9604124), which we take at the phonons' root mean square energy", "program": "dft", "known_error": "In our tests on 39 superconductors it gave 0.3 to 5.5 times the measured transition temperature, and typically 1.3 times, on 20 its λ was typically 1.5 times the value inferred from experiment, and a few metals that hardly superconduct, or don't, got transitions of up to 12 K."}, "notes": ["Spin fluctuations are left out, and if they are strong here they would lower the transition, or remove it."], "caution": "Some of these results are doubtful; see the notes after them.", "structure": {"cell": {"a": 5.91, "c": 4.783}, "sites": [["Ti", "6i", 0.1644, 0.8356, 0.2615], ["Sn", "2d", "1/3", "2/3", 0.7562], ["O", "1a", 0, 0, 0]], "relaxed_in": "r²SCAN", "starting_structure": "a guess, made by putting other elements into another crystal's structure, and relaxing or resizing it with learned potentials"}, "values": {"electron_phonon_coupling_lambda": null, "superconducting_temperature_K": null}, "ground_state": {"method": "r²SCAN", "program": "dft", "energy_above_hull_meV_per_atom": 0, "magnetic_order": "antiferromagnetic", "kind_of_order_is_decided_in_this_method": false}, "notes_on_the_results": {"notes": ["No value is given. The ground state has moments, which a run in PBEsol didn't keep, and this calculation is of the crystal without them.", "Its Fermi surface has features that are too fine for the mesh. There were 2 runs, in which the phonons' mesh, the k-points and the Fermi surface's mesh stood for supercells of the following widths. At 11, 34 and 90 Å, the Fermi surface wasn't well resolved, and λ was 0.82. At 11, 34 and 136 Å, the same happened. No larger mesh was tried, by our limits on a calculation's memory and time. The run's numbers follow all the same. They may be far off.", "The DFT code relaxed the crystal again in r²SCAN, where its volume is 0.3% smaller. Linear response gave its harmonic phonons and their coupling to the electrons, on a mesh that stands for a supercell 11 Å wide. The electrons' smearing of 0.4 eV, with which the phonons were calculated, can hide a weak charge-density wave. For the sums over the Fermi surface, the phonons and their coupling were interpolated onto a much denser mesh.", "Coupling: λ = 0.82, with 0.88 states per eV per atom at r²SCAN's Fermi level. The phonons that couple have a logarithmic mean of 17.8 meV and a root mean square of 23.8 meV, so λ⟨ω²⟩ = 464 meV². That product goes inversely as the mass of the atoms that move, so it weighs light atoms most, and compares the strength of scattering only between crystals of like masses. The highest phonon is 60.9 meV.", "Phonons under 19.0 meV give half of λ. By wavevector, the 38% of the zone that couples most strongly gives half. The three lowest of the 27 branches give 26%. By the atoms that move, Ti gives 0.54, Sn gives 0.23 and O gives 0.04.", "Transition: the isotropic Eliashberg equations give 7.7 K with an assumed repulsion of μ* = 0.13 at the phonons' root mean square energy, 9.9 K with 0.10 and 5.8 K with 0.16. McMillan's formula gives 8.2 K, and Allen and Dynes's 8.5 K.", "The anisotropic equations, which let the gap vary over the Fermi surface as it can in a clean crystal, and follow the density of states away from the Fermi level, give 7.7 K. At a quarter of that temperature, the middle 90% of the states at the Fermi level have gaps of 1.07 to 1.48 meV, a spread of 34% of their mean.", "The coupling makes the electrons 1 + λ = 1.82 times as heavy, and with that their heat capacity over the temperature is γ = 33.82 mJ/(mol K²) per formula unit. The bands alone give a plasma energy of E = 2.3 eV and a Fermi speed of v = 0.19 × 10⁶ m/s, in the mean over directions. Without defects, the London penetration depth is then ħc√(1 + λ)/E = 114 nm. Mitrović's fit gives a superconducting gap of Δ = 1.22 meV for the isotropic transition, and so a coherence length of ħv/(πΔ(1 + λ)) = 18.5 nm.", "With an eighth of the points on the mesh for the Fermi surface, λ comes out within 1%, and the transition within 0.1 K. The density of states on the mesh for the Fermi surface is 11% above the converged one, so λ is probably about as much too high. The figure that is given for the states at the Fermi level is the converged one, and not the mesh's. These numbers are from the run at 11, 34 and 136 Å. The phonons were calculated directly at none of the wavevectors that would double the primitive cell, so an instability there could be missed.", "The remaining notes are on the crystal's structure and ground state.", "The magnetic order is undecided, since the lowest states are too close to rank with confidence. Only some starts reach its moments, and DFT often gives such a metal moments that the real one lacks, so this one's may not be real."]}, "run_times": {"this_property": ["r²SCAN single point, 2 runs (9 atoms): 6 s (80 k-points) and 20 s (825 k-points) on 4 vCPUs (Intel Xeon).", "r²SCAN relaxation (9 atoms, 384 k-points, 5 steps): 12 s on 16 vCPUs (Intel Xeon).", "r²SCAN DFPT electron–phonon coupling with its ground state, Boltzmann resistivity and Eliashberg equations, 2 runs (9 atoms, 243 k-points, 9-point q-mesh): 2.0 h (4,608-point fine k- and q-mesh) and 2.1 h (15,552-point fine k- and q-mesh) on 60 vCPUs (Intel Xeon).", "Together these used 244 vCPU-hours."]}}